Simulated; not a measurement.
{"material": "amorphous SiO₂/largely crystalline HfO₂ with an oxide layer of 75% W and 25% Rb", "family": "dipole layers between amorphous silica and largely crystalline hafnia", "design": {"dopant": "W", "codopant": "Rb", "share": 25}, "added_cations_1e14_per_cm2": {"Rb": 1.81, "W": 5.44}, "method": "Learned potentials made this structure. NEP89 quenched the two films, and PET-MAD relaxed them, and then, with every mass set to 25 u, melted the middle of the stack at 5000 K, held it at 3200 K for 4.5 ps, cooled it to 1400 K in 9 ps and then to 100 K, and relaxed it. r²SCAN at 500 eV (PAW, Γ point, dipole correction) then relaxed it for up to 12 steps, towards 0.12 eV/Å. Atoms tagged 0 stayed where the potentials put them, and those tagged 2 moved as one body. The undoped stacks' and crystalline oxides' values were calculated beforehand in the DFT code, with the same PAW files. A threshold shift is the vacuum step of a blank, which is the same stack with a layer of HfO₂, less this stack's.", "check_against_measurements": "This method missed its check: for six elements, differences between mean shifts were 0.32 V off, where 0.25 was allowed and predicting no change gives 0.44. That supports a large change's direction, and not its size. The other quantities are unchecked. No measured shift was compared for Rb. No measured shift was compared for W.", "limits": "There is no silicon channel, gate metal or fixed charge, and the layer was put at the interface by hand. The potentials have no explicit long-range electrostatics. PET-MAD's energies favour large dipoles more than r²SCAN's do, so it probably exaggerates differences between layers. The slab's free faces can set its gap. The melt's height is fixed by an assumed volume for each oxide, which the added thickness mostly repeats.", "note": "This is one small glass. Its step scatters from glass to glass by 0.6 to 1.2 V, depending on the layer, so only the mean of many is a prediction. A state's shares are as the DFT code divides it among the atoms, and another division would give other shares.", "zero_of_the_shifts": "The blank only adds HfO₂ to HfO₂, which should shift nothing, yet its vacuum step lies 0.26 ± 0.05 V from that of the stack with no layer, for an unknown cause. So the zero of these shifts is unsure by about that much, and those from the blank were mostly more negative than the measured ones.", "threshold_shift_of_all_cells_V": {"mean": -0.943, "standard_error": 0.091, "cells": 125, "mean_from_the_stack_with_no_layer": -0.665}, "r2SCAN": {"vacuum_step_hafnia_less_silica_eV": -0.448, "slab_gap_eV": 2.674, "highest_filled_state_shares": {"O": 0.95, "Si": 0.0, "Hf": 0.05, "W": 0.0, "Rb": 0.0}, "lowest_empty_state_shares": {"O": 0.38, "Si": 0.0, "Hf": 0.08, "W": 0.55, "Rb": 0.0}, "threshold_shift_V": -0.326, "largest_force_left_eV_per_angstrom": 0.103, "dopants": {"Rb": {"effective_coordination_number": 6.73, "oxygen_bond_angstrom": 2.99, "share_of_its_oxygens_on_Si": 0.21, "share_of_its_oxygens_on_Hf": 0.71}, "W": {"effective_coordination_number": 4.2, "oxygen_bond_angstrom": 1.814, "share_of_its_oxygens_on_Si": 0.15, "share_of_its_oxygens_on_Hf": 0.7}}, "Si_O_Si_bridges": 44, "oxygens_on_one_Si": 8, "O_O_bonds": 0}, "structure_from_the_learned_potentials": {"cell_angstrom": [10.5, 10.5, 30.0], "elements": "O O O O O O Si O O O O Si O Si O O O O O O Si Si O O O Si O O Si Si O O Si O O O Si Si O O O Si O Si O Si O O O O O Si Si Si O O Si Si O Si O Si O Si O O O Si O O O Si O O O Hf O O O Hf Hf Hf O O O Hf Hf O O O O O O O O O O O Hf O O Hf O Hf O Hf O O Hf Hf O O Hf O O Hf Hf Hf O O O O O Hf Hf Hf O O O O O O Hf O O O Hf Hf O O Hf Hf O O O O W O W O W O O O O W O O W O W O O O O O Rb O O O Rb", "tags": "100011010110110101000100011010111101001101001011100110001101101100100010121122221211212212122221111112212112212121122112222121111212211211122212111111111111111111111111111", "positions_angstrom": [[8.304, 0.323, 14.318], [0.661, 9.747, 8.031], [6.392, 0.08, 5.767], [7.056, 6.276, 7.656], [10.494, 1.363, 12.817], [6.852, 3.925, 9.505], [3.548, 4.322, 8.278], [2.554, 1.335, 12.447], [1.014, 5.761, 5.409], [9.953, 7.918, 10.165], [4.014, 7.178, 11.211], [2.032, 4.522, 5.708], [5.024, 9.25, 10.021], [6.451, 9.901, 9.701], [0.21, 8.219, 5.913], [8.696, 2.099, 9.327], [8.786, 9.761, 6.756], [3.573, 5.3, 9.549], [6.623, 9.384, 8.181], [3.448, 2.837, 8.926], [7.683, 5.137, 8.587], [3.756, 8.7, 10.823], [4.848, 4.446, 7.309], [6.923, 8.059, 5.831], [3.56, 4.6, 5.056], [10.082, 6.482, 9.369], [4.571, 4.738, 12.025], [0.083, 6.417, 7.82], [1.64, 10.075, 9.323], [8.781, 2.547, 7.781], [7.596, 9.18, 10.63], [10.065, 5.128, 12.507], [2.887, 10.404, 13.155], [3.854, 9.579, 12.174], [0.452, 0.403, 5.653], [0.99, 3.171, 11.28], [10.4, 6.648, 6.21], [6.131, 1.59, 6.334], [3.47, 4.859, 14.75], [0.531, 5.394, 10.041], [1.228, 3.154, 5.259], [7.304, 3.25, 13.111], [7.602, 1.926, 6.893], [0.953, 1.858, 6.22], [2.272, 8.789, 10.117], [5.069, 4.354, 5.702], [8.57, 5.943, 9.633], [2.16, 5.451, 11.926], [7.617, 2.453, 11.726], [2.431, 1.623, 6.829], [10.278, 2.245, 7.274], [1.128, 1.624, 11.683], [7.315, 2.432, 10.14], [3.51, 1.493, 8.021], [5.62, 2.829, 5.382], [5.017, 1.381, 7.487], [8.846, 8.383, 11.294], [8.679, 5.786, 13.086], [8.871, 6.285, 5.724], [3.576, 5.638, 11.142], [0.968, 0.628, 10.384], [7.275, 6.494, 6.065], [9.704, 3.498, 16.998], [0.772, 4.758, 11.502], [2.263, 4.556, 7.319], [8.531, 4.134, 7.649], [6.443, 1.038, 9.9], [10.399, 9.663, 6.586], [6.222, 5.468, 5.31], [3.064, 0.186, 8.83], [9.02, 1.297, 19.023], [7.186, 9.444, 6.646], [1.672, 8.018, 19.297], [3.933, 10.251, 24.932], [3.919, 1.454, 21.356], [8.073, 8.262, 18.147], [9.169, 2.604, 22.931], [7.429, 7.811, 24.887], [7.435, 10.254, 24.935], [5.68, 3.852, 24.515], [5.584, 2.416, 20.676], [7.432, 1.193, 23.41], [9.502, 4.436, 20.17], [7.375, 1.456, 21.349], [3.93, 2.558, 24.882], [2.329, 5.642, 16.308], [3.935, 6.438, 23.409], [9.182, 0.074, 23.121], [0.706, 6.576, 21.221], [3.929, 5.001, 24.94], [1.04, 5.627, 18.073], [2.175, 2.598, 22.929], [0.435, 4.998, 24.944], [9.177, 7.852, 22.929], [5.684, 0.075, 23.117], [9.744, 9.21, 18.129], [3.637, 7.424, 16.071], [1.951, 10.436, 20.258], [2.212, 2.082, 20.502], [1.778, 4.296, 20.234], [6.086, 4.772, 15.47], [5.684, 9.103, 24.507], [5.678, 2.601, 22.926], [3.666, 4.987, 19.777], [7.43, 5.003, 24.944], [9.022, 2.44, 20.774], [5.849, 1.13, 19.033], [0.425, 2.556, 24.885], [9.179, 3.853, 24.519], [5.769, 7.87, 20.793], [5.684, 5.322, 23.125], [3.78, 2.969, 19.415], [7.432, 6.441, 23.414], [3.812, 6.65, 21.102], [7.149, 8.831, 19.713], [2.186, 9.1, 24.507], [0.436, 6.435, 23.412], [1.043, 9.767, 18.554], [6.44, 7.825, 16.772], [2.191, 7.847, 22.922], [7.424, 2.56, 24.887], [3.939, 7.809, 24.88], [9.183, 5.326, 23.132], [2.562, 8.571, 21.0], [3.932, 1.189, 23.407], [7.336, 5.214, 19.63], [0.326, 1.727, 21.221], [7.749, 5.528, 17.708], [5.48, 4.438, 20.513], [0.44, 7.806, 24.879], [7.478, 10.228, 17.299], [2.184, 5.32, 23.122], [9.183, 9.104, 24.512], [4.369, 8.778, 18.336], [7.25, 6.439, 21.256], [0.433, 10.247, 24.938], [7.98, 4.46, 15.956], [1.918, 8.789, 15.261], [3.745, 5.699, 17.865], [2.18, 0.072, 23.118], [0.431, 1.188, 23.412], [2.181, 3.852, 24.515], [4.349, 9.226, 21.013], [5.685, 7.85, 22.922], [0.257, 1.285, 15.538], [8.397, 7.185, 12.288], [7.406, 1.283, 18.147], [3.494, 10.236, 14.633], [0.222, 5.774, 19.699], [1.185, 1.645, 18.36], [5.051, 4.95, 13.885], [5.714, 6.593, 19.085], [10.352, 9.226, 15.165], [2.016, 9.788, 16.908], [9.523, 9.415, 12.349], [4.853, 7.388, 17.488], [7.385, 3.192, 19.575], [8.268, 3.132, 14.383], [9.897, 10.405, 13.861], [8.704, 5.873, 14.701], [0.594, 2.438, 16.816], [1.249, 6.9, 15.385], [1.483, 9.598, 13.372], [7.197, 2.512, 16.895], [9.306, 6.82, 19.247], [7.386, 4.859, 12.678], [4.422, 1.958, 16.12], [5.371, 6.636, 13.728], [1.898, 3.541, 16.304], [5.747, 3.09, 13.553], [6.155, 9.14, 14.071]]}, "structure_after_r2SCAN": {"cell_angstrom": [10.5, 10.5, 30.0], "elements": "O O O O O O Si O O O O Si O Si O O O O O O Si Si O O O Si O O Si Si O O Si O O O Si Si O O O Si O Si O Si O O O O O Si Si Si O O Si Si O Si O Si O Si O O O Si O O O Si O O O Hf O O O Hf Hf Hf O O O Hf Hf O O O O O O O O O O O Hf O O Hf O Hf O Hf O O Hf Hf O O Hf O O Hf Hf Hf O O O O O Hf Hf Hf O O O O O O Hf O O O Hf Hf O O Hf Hf O O O O W O W O W O O O O W O O W O W O O O O O Rb O O O Rb", "tags": "100011010110110101000100011010111101001101001011100110001101101100100010121122221211212212122221111112212112212121122112222121111212211211122212111111111111111111111111111", "positions_angstrom": [[8.279, 0.469, 14.158], [0.661, 9.747, 8.031], [6.392, 0.08, 5.767], [7.056, 6.276, 7.656], [10.45, 1.529, 12.649], [6.834, 3.923, 9.481], [3.548, 4.322, 8.278], [2.528, 1.557, 12.261], [1.014, 5.761, 5.409], [9.803, 8.071, 9.999], [3.839, 7.234, 11.298], [2.032, 4.522, 5.708], [4.966, 9.148, 9.921], [6.369, 9.895, 9.687], [0.21, 8.219, 5.913], [8.654, 2.06, 9.308], [8.786, 9.761, 6.756], [3.597, 5.335, 9.528], [6.623, 9.384, 8.181], [3.448, 2.837, 8.926], [7.683, 5.137, 8.587], [3.681, 8.737, 10.787], [4.848, 4.446, 7.309], [6.923, 8.059, 5.831], [3.56, 4.6, 5.056], [10.064, 6.588, 9.351], [4.747, 4.853, 11.925], [0.083, 6.417, 7.82], [1.618, 10.107, 9.299], [8.781, 2.547, 7.781], [7.472, 9.218, 10.686], [10.134, 5.165, 12.5], [2.883, 10.641, 12.99], [3.829, 9.776, 12.014], [0.452, 0.403, 5.653], [0.857, 3.277, 10.998], [10.4, 6.648, 6.21], [6.131, 1.59, 6.334], [3.556, 5.048, 14.57], [0.656, 5.75, 10.138], [1.228, 3.154, 5.259], [7.368, 3.318, 13.025], [7.602, 1.926, 6.893], [0.953, 1.858, 6.22], [2.191, 8.811, 10.102], [5.069, 4.354, 5.702], [8.626, 5.884, 9.633], [2.268, 5.25, 11.958], [7.616, 2.455, 11.677], [2.431, 1.623, 6.829], [10.278, 2.245, 7.274], [1.078, 1.769, 11.514], [7.27, 2.417, 10.105], [3.51, 1.493, 8.021], [5.62, 2.829, 5.382], [5.017, 1.381, 7.487], [8.81, 8.49, 11.238], [8.745, 5.855, 13.017], [8.871, 6.285, 5.724], [3.609, 5.649, 11.129], [0.929, 0.707, 10.278], [7.275, 6.494, 6.065], [9.742, 3.652, 16.903], [0.805, 4.833, 11.45], [2.263, 4.556, 7.319], [8.531, 4.134, 7.649], [6.36, 1.035, 9.892], [10.399, 9.663, 6.586], [6.222, 5.468, 5.31], [3.064, 0.186, 8.83], [9.126, 1.281, 18.779], [7.186, 9.444, 6.646], [1.815, 8.236, 19.023], [4.019, 10.377, 24.665], [4.016, 1.579, 21.09], [8.202, 8.15, 17.822], [9.256, 2.73, 22.664], [7.515, 7.937, 24.62], [7.521, 10.38, 24.668], [5.766, 3.978, 24.248], [5.689, 2.512, 20.403], [7.518, 1.32, 23.143], [9.632, 4.478, 19.977], [7.456, 1.538, 21.078], [4.017, 2.684, 24.615], [2.32, 5.82, 16.064], [4.021, 6.564, 23.142], [9.268, 0.2, 22.854], [0.834, 6.726, 20.942], [4.016, 5.127, 24.673], [1.072, 5.814, 17.813], [2.262, 2.724, 22.662], [0.522, 5.124, 24.678], [9.263, 7.978, 22.662], [5.77, 0.201, 22.85], [9.845, 9.143, 17.832], [3.629, 7.621, 15.861], [2.026, 10.61, 20.021], [2.316, 2.228, 20.266], [1.883, 4.466, 19.942], [6.126, 4.838, 15.423], [5.771, 9.229, 24.24], [5.764, 2.728, 22.66], [3.851, 5.142, 19.501], [7.516, 5.129, 24.677], [9.116, 2.499, 20.507], [5.958, 1.191, 18.78], [0.512, 2.682, 24.618], [9.265, 3.979, 24.252], [5.832, 7.959, 20.514], [5.77, 5.448, 22.858], [3.884, 3.111, 19.153], [7.518, 6.567, 23.148], [3.919, 6.763, 20.859], [7.243, 8.762, 19.35], [2.272, 9.226, 24.24], [0.522, 6.561, 23.145], [1.043, 9.926, 18.342], [6.48, 7.84, 16.475], [2.278, 7.973, 22.656], [7.511, 2.686, 24.62], [4.025, 7.935, 24.613], [9.27, 5.452, 22.865], [2.644, 8.759, 20.744], [4.018, 1.315, 23.14], [7.469, 5.32, 19.425], [0.43, 1.853, 20.967], [7.846, 5.787, 17.504], [5.613, 4.525, 20.271], [0.527, 7.932, 24.612], [7.564, 10.227, 17.01], [2.27, 5.446, 22.855], [9.269, 9.231, 24.245], [4.527, 8.918, 18.076], [7.312, 6.533, 21.01], [0.52, 10.373, 24.671], [8.034, 4.529, 15.847], [1.931, 8.978, 15.07], [3.771, 5.812, 17.569], [2.266, 0.198, 22.852], [0.517, 1.314, 23.145], [2.268, 3.978, 24.248], [4.446, 9.348, 20.736], [5.771, 7.977, 22.656], [0.225, 1.439, 15.332], [8.494, 7.255, 12.225], [7.515, 1.253, 17.885], [3.505, 10.482, 14.458], [0.343, 5.818, 19.49], [1.265, 1.834, 18.112], [5.174, 5.071, 13.795], [5.672, 6.603, 18.845], [10.356, 9.381, 14.997], [2.038, 9.973, 16.713], [9.528, 9.554, 12.218], [4.902, 7.493, 17.227], [7.519, 3.298, 19.318], [8.367, 3.242, 14.272], [9.885, 10.575, 13.725], [8.745, 5.963, 14.628], [0.622, 2.604, 16.593], [1.278, 7.082, 15.103], [1.48, 9.833, 13.207], [7.319, 2.526, 16.672], [9.366, 6.836, 19.106], [7.47, 4.919, 12.573], [4.428, 2.088, 16.12], [5.575, 6.74, 13.642], [1.872, 3.722, 16.0], [5.822, 3.189, 13.493], [6.117, 9.336, 13.921]]}, "run_times": ["melt and quench of 2 cells with the learned potential PET-MAD, 64 runs (171 atoms): 2,789 to 5,677 s each on 4 vCPUs (AMD EPYC, Intel Xeon).", "r²SCAN relaxation, 128 runs (171 atoms): 146 to 1,477 s each on 16 vCPUs (AMD EPYC, Intel Xeon).", "HSE06 single point, 4 runs (171 atoms): 483 to 1,180 s each on 16 vCPUs (AMD EPYC, Intel Xeon)."]}